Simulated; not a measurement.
{"formula": "Rh3S8", "space_group": "P2_1/c", "property": "band gap", "method": {"name": "HSE06, without phonons or spin–orbit coupling", "program": "dft", "known_error": "In our tests HSE06 closed several narrow gaps, of up to 0.3 eV, and an optical one of 0.75 eV. A zero can also be false where the real crystal has a lower symmetry."}, "notes": ["The calculation keeps the crystal's symmetry, so it could miss a gap that needs orbitals or charges to order, or atoms to pair."], "structure": {"cell": {"a": 5.681, "b": 5.684, "c": 12.677, "beta": 115.95}, "sites": [["Rh", "2a", 0, 0, 0], ["Rh", "4e", 0.2439, 0.0121, 0.7491], ["S", "4e", 0.1569, 0.1085, 0.5521], ["S", "4e", 0.1935, 0.1001, 0.303], ["S", "4e", 0.302, 0.6106, 0.6958], ["S", "4e", 0.3397, 0.6, 0.4453]], "relaxed_in": "r²SCAN", "starting_structure": "a guess, made by putting other elements into another crystal's structure, and relaxing or resizing it with learned potentials"}, "values": {"band_gap_eV": 0.0}, "ground_state": {"method": "r²SCAN", "program": "dft", "energy_above_hull_meV_per_atom": 0, "band_gap_eV": 0.0, "magnetic_order": "none"}, "notes_on_the_results": {"notes": ["The remaining notes are on the crystal's structure and ground state.", "The ground state's Fermi level lies about 0.3 eV above a gap of about 0.5 eV, with 2 electrons between them for every 22 atoms."]}, "run_times": {"this_property": ["HSE06 single point with band energies (22 atoms, 60 k-points, bands at 10 k-points): 47 s on 32 vCPUs (Intel Xeon).", "HSE06 single point (22 atoms, 60 k-points): 35 s on 32 vCPUs (Intel Xeon).", "Together these used 44 vCPU-minutes."]}}